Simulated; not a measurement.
{"formula": "BaLaTe2", "space_group": "P6_3/mmc", "property": "electric field gradients and quadrupole couplings", "method": {"name": "r²SCAN+rVV10", "program": "dft", "known_error": "In our tests on 74 crystals, 83 quadrupole couplings of various elements lay typically 10% from the measured ones, and within 25% four times in five, though small ones can be far off."}, "notes": ["The gradients are for atoms at rest. Vzz is the tensor's principal value of largest size. A coupling is the size of eQVzz/h, for the isotope's tabulated quadrupole moment Q (Stone, IAEA, INDC(NDS)-0833, 2021).", "Spin–orbit coupling is left out, which can move the gradients at and beside Te. In our tests it moved some heavy elements' by next to nothing, and Bi's in Bi₂Se₃ by over half."], "caution": "Some of these results are doubtful; see the notes after them.", "structure": {"cell": {"a": 4.654, "c": 16.069}, "sites": [["Ba", "2c", "1/3", "2/3", 0.25], ["La", "2a", 0, 0, 0], ["Te", "4f", "1/3", "2/3", 0.6143]], "relaxed_in": "r²SCAN+rVV10", "starting_structure": "a calculated one from the Alexandria database"}, "values": {"sites": {"Ba": {"Vzz_1e21_V_per_m2": -4.33, "asymmetry": 0.0, "isotope": "137Ba", "quadrupole_coupling_size_MHz": 24.7, "highest_NQR_line_MHz": 12.3}, "La": {"Vzz_1e21_V_per_m2": 0.42, "asymmetry": 0.0, "Vzz_axis": "along c", "isotope": "139La", "quadrupole_coupling_size_MHz": 2.1, "highest_NQR_line_MHz": 0.45}, "Te": {"Vzz_1e21_V_per_m2": -0.59, "asymmetry": 0.0}}}, "ground_state": {"method": "r²SCAN+rVV10", "program": "dft", "energy_above_hull_meV_per_atom": 50, "magnetic_order": "none"}, "notes_on_the_results": {"notes": ["At Ba and Te, a coarser mesh of k-points may change the gradient by up to a quarter, or by 0.04 × 10²¹ V/m² where it is small.", "The remaining notes are on the crystal's structure and ground state.", "Another structure of this formula, one from Alexandria in space group R-3m, lies 23 meV per atom below the crystal."]}, "run_times": {"this_property": ["r²SCAN+rVV10 single point with electric field gradients, 2 runs (8 atoms): 6 s (784 k-points) and 10 s (1,500 k-points) on 16 vCPUs (AMD EPYC)."]}}